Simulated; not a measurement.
{"subject": "Segregation of P to the coincidence interface of Ru(0001) with β-Si3N4(0001)", "series": ["Guests at the coincidence interface of Ru(0001) with β-Si3N4(0001), in which the guest changes", "P at the interfaces of Ru (hcp), in which the other material or the faces that meet changes"], "method": "Plane-wave PAW r²SCAN, at a cutoff of 510 eV, with no spin–orbit coupling, zero-point energy or entropy. The periodic cell has 318 sites and one guest for every 1.58 nm² of the interface, 13.5 Å from its images. Its size is fixed, and its second interface, whose atoms are held, is 12.5 Å away across the Ru. The learned potential PET-MAD proposed forms at the interface from 84 starts. r²SCAN relaxed 8 of those forms, mostly the likeliest to be lowest. The perfect crystal, in a cell of 96 sites, was searched likewise. The starts had the guest both on sites and in holes, and an atom that it replaces goes to the perfect crystal. A guest beside a vacancy wasn't tried, and a large one may lie lower there. Nor was it tried on the sites of the Si3N4 or inside that, where it may lie lower. Relaxations ran to 0.015 eV/Å, looser than the program's default, on 2 k-points with a Gaussian smearing of 0.25 eV. Each energy is a single point on 16 k-points, at a smearing of 0.15 eV, with a search for lower electronic states, extrapolated to no smearing. In those the program solves a few k-points and interpolates to the rest, which isn't its default, and the search's trials take a coarser mesh. The other cells' meshes are about as dense. The other methods are such single points on r²SCAN's lowest structures, scaled to their own volume of Ru: PBEsol (480 eV, lengths × 0.9954) and RPBE (480 eV, lengths × 1.0116). Neighbours are an element's atoms up to 1.25 times as far as its nearest. A segregation energy is a form's energy less that of the guest's lowest form in the perfect crystal, so a negative one means that the interface binds it. Whether the guest would dissolve or precipitate isn't tested.", "known_errors": "In our tests on 6 cases at interfaces, twice the area moved the lowest segregation energy by 0.04 eV on average (8% of the mean size, and at most 0.11 eV), and the change in the work of separation by 0.07 eV on average (8% of the mean size, and at most 0.18 eV). Harder searches on other potentials found a form over 0.05 eV lower, in the bulk or at the interface, in none of 20 random cases, and on the faces in 4 of 20. None of those tests had a compound wire or SiO2. ", "lab_check": "Too few measurements could be compared to pass or fail our segregation energies at interfaces. Against the only one, a loosely measured enthalpy at Al's interface with Al₂O₃, r²SCAN bound the guest too weakly, by 57% of the measured size.", "clean_interface": {"method": "r²SCAN", "surface_cells_of_wire_and_partner": [25, 3], "angle_between_their_shortest_lattice_vectors_deg": 30.0, "wire_strain_percent": 0, "partner_principal_strains_percent": [2.6, 2.6], "wire_thickness_A": 12.5, "partner_thickness_A": 12.0, "wire_atoms_in_a_full_layer": 25, "wire_atoms_added_at_the_interface": 0, "wires_outer_layers": [{"atoms": 25, "spacing_from_the_partners_first_layer_A": 2.01}], "pairs_across_the_interface": {"Ru-N": {"shortest_A": 2.09, "within_2.6_A": {"pairs_per_nm2": 11.4, "mean_A": 2.26}}, "Ru-Si": {"shortest_A": 2.3, "within_3.08_A": {"pairs_per_nm2": 17.1, "mean_A": 2.69}}}, "work_of_separation_J_m2": 2.63, "work_of_parting_one_layer_within_the_wire_J_m2": 5.14, "found_by": "learned potentials' searches over translations and the number of the wire's atoms, with the lowest forms relaxed in r²SCAN. The orientation and termination were chosen, and the interface was kept sharp."}, "in_the_perfect_crystal": [{"form": "in place of Ru", "r²SCAN": {"site_without_the_guest": {"neighbours": "12 Ru at a mean 2.67 Å", "Voronoi_volume_A3": 13.5}, "guest_to_neighbours_A": {"Ru": [2.63, 2.63, 2.63, 2.63, 2.63, 2.64, 2.71, 2.71, 2.72, 2.72, 2.72, 2.72]}, "guest_Voronoi_volume_A3": 13.5, "largest_move_of_the_host_A": 0.02, "guest_Bader_charge_e": -0.37}}], "at_the_interface": [{"form": "in place of Ru, 1.0 Å from the plane", "such_places_per_nm2": 0.63, "r²SCAN": {"site_without_the_guest": {"neighbours": "9 Ru at a mean 2.62 Å and 4 N at a mean 3.22 Å", "Voronoi_volume_A3": 15.0}, "guest_to_neighbours_A": {"Ru": [2.43, 2.43, 2.43, 2.52, 2.52, 2.52, 2.8, 2.8, 2.81], "N": [3.33, 3.33, 3.34, 3.53]}, "guest_Voronoi_volume_A3": 14.5, "largest_move_of_the_host_A": 0.14, "guest_Bader_charge_e": -0.28, "segregation_energy_eV": -1.94}}, {"form": "in place of Ru, 1.0 Å from the plane (the roomiest site)", "such_places_per_nm2": 1.89, "r²SCAN": {"site_without_the_guest": {"neighbours": "9 Ru at a mean 2.66 Å, 4 N at a mean 3.35 Å and 2 Si at a mean 3.29 Å", "Voronoi_volume_A3": 15.1}, "guest_to_neighbours_A": {"Ru": [2.38, 2.39, 2.45, 2.49, 2.53, 2.61, 2.69, 2.94], "N": [3.23, 3.36, 3.82, 4.0]}, "guest_Voronoi_volume_A3": 14.9, "largest_move_of_the_host_A": 0.14, "guest_Bader_charge_e": -0.27, "segregation_energy_eV": -1.41}}, {"form": "in place of Ru, 1.0 Å from the plane", "such_places_per_nm2": 1.89, "r²SCAN": {"site_without_the_guest": {"neighbours": "1 N at a mean 2.49 Å, 9 Ru at a mean 2.68 Å and 1 Si at a mean 2.62 Å", "Voronoi_volume_A3": 14.9}, "guest_off_that_site_A": 0.44, "guest_to_neighbours_A": {"Ru": [2.34, 2.41, 2.48, 2.5, 2.55, 2.57, 2.62], "N": [3.11, 3.53, 3.87], "Si": [3.15, 3.83]}, "guest_Voronoi_volume_A3": 14.9, "largest_move_of_the_host_A": 0.24, "guest_Bader_charge_e": -0.27, "segregation_energy_eV": -1.18}}, {"form": "in place of Ru, 1.2 Å from the plane", "such_places_per_nm2": 1.89, "r²SCAN": {"site_without_the_guest": {"neighbours": "1 Si at a mean 2.30 Å, 9 Ru at a mean 2.63 Å and 5 N at a mean 3.41 Å", "Voronoi_volume_A3": 13.3}, "guest_to_neighbours_A": {"Si": [2.28], "Ru": [2.45, 2.48, 2.51, 2.51, 2.6, 2.69, 2.8, 2.89], "N": [3.12, 3.14, 3.23, 3.52, 3.65]}, "guest_Voronoi_volume_A3": 13.4, "largest_move_of_the_host_A": 0.1, "guest_Bader_charge_e": -0.79, "segregation_energy_eV": -1.15}}, {"form": "in place of Ru, 0.9 Å from the plane", "such_places_per_nm2": 1.89, "r²SCAN": {"site_without_the_guest": {"neighbours": "2 N at a mean 2.61 Å, 2 Si at a mean 2.66 Å and 9 Ru at a mean 2.70 Å", "Voronoi_volume_A3": 13.4}, "guest_off_that_site_A": 0.44, "guest_to_neighbours_A": {"Ru": [2.29, 2.44, 2.48, 2.48, 2.49, 2.51, 2.62], "Si": [2.87, 3.15], "N": [2.98, 3.01]}, "guest_Voronoi_volume_A3": 13.0, "largest_move_of_the_host_A": 0.37, "guest_Bader_charge_e": -0.21, "segregation_energy_eV": -0.74}}, {"form": "in place of Ru, 1.1 Å from the plane", "such_places_per_nm2": 1.89, "r²SCAN": {"site_without_the_guest": {"neighbours": "1 N at a mean 2.23 Å, 1 Si at a mean 2.38 Å and 9 Ru at a mean 2.69 Å", "Voronoi_volume_A3": 13.0}, "guest_off_that_site_A": 0.48, "guest_to_neighbours_A": {"Ru": [2.29, 2.31, 2.32, 2.6, 2.62, 2.67, 2.86], "Si": [2.64], "N": [2.84, 3.12]}, "guest_Voronoi_volume_A3": 13.1, "largest_move_of_the_host_A": 0.17, "guest_Bader_charge_e": -0.26, "segregation_energy_eV": -0.51}}, {"form": "in place of Ru, 0.6 Å from the plane (the tightest site)", "such_places_per_nm2": 1.89, "r²SCAN": {"site_without_the_guest": {"neighbours": "1 N at a mean 2.09 Å, 1 Si at a mean 2.44 Å and 9 Ru at a mean 2.68 Å", "Voronoi_volume_A3": 12.8}, "guest_off_that_site_A": 0.77, "guest_to_neighbours_A": {"N": [1.71], "Ru": [2.22, 2.42, 2.45, 2.7]}, "guest_Voronoi_volume_A3": 13.0, "largest_move_of_the_host_A": 0.23, "guest_Bader_charge_e": 0.59, "segregation_energy_eV": -0.44}}], "lowest_form": {"segregation_energy_eV": {"r²SCAN": -1.94, "PBEsol": -1.91, "RPBE": -1.84}, "agreement": "The methods agree on the sign. In r²SCAN, PBEsol and RPBE the interface binds the guest. They span 0.10 eV, or 5% of the largest."}, "cohesion": {"method": "The cell is parted between its two materials by 13 Å of vacuum, with a dipole correction, and relaxed. The change in the work of separation is the guest's energy on the faces less that in its lowest form at the interface (Rice and Wang's measure), so a positive one strengthens it and a negative one embrittles it. This is ideal brittle parting, with no plasticity, and it matters only as far as the guest gathers there. r²SCAN relaxed 5 of the potential's forms on the faces. The two materials stay joined at the cell's second interface.", "lab_check": "This sort missed its lab check, of the sign of a guest's effect on adhesion. With the guest in the lowest form that counted on either face, r²SCAN (in some cases r²SCAN+rVV10) had the right sign in 12 of 13 cases where it lowers a measured adhesion, and in 6 of 11 where it raises one (3 of 11 before we found values on oxides' faces unsound, and stopped counting them). With the guest kept on the wire's face those were 9 of 13 and 9 of 11. Most of the measurements are loose, and a bare face can be far more reactive than a real one.", "doubts": ["Some of these results are doubtful; see the notes after them."], "with_the_guest_on_the_face_of_the_wire": {"form": "added, 1.6 Å beyond the outermost plane of the face of Ru", "r²SCAN": {"guest_to_neighbours_A": {"Ru": [2.28, 2.29, 2.29]}, "largest_move_of_the_host_A": 0.15, "guest_Bader_charge_e": -0.19, "change_in_work_function_eV": 0.04, "segregation_energy_eV": -2.6}, "change_in_work_of_separation_eV_per_guest": {"r²SCAN": -0.65, "PBEsol": -0.42, "RPBE": -0.6}, "at_this_coverage": {"r²SCAN": {"J_m2": -0.07, "percent_of_the_clean_work": -2.5}}, "agreement": "The methods agree on the sign. In r²SCAN, PBEsol and RPBE it lowers the work of separation of the interface. They span 0.23 eV, or 35% of the largest."}, "with_the_guest_on_the_face_of_the_other_material": {"form": "added, 0.9 Å beyond the outermost plane of the face of Si3N4", "r²SCAN": {"guest_to_neighbours_A": {"N": [1.68], "Si": [2.26]}, "largest_move_of_the_host_A": 0.45, "guest_Bader_charge_e": 0.52, "change_in_work_function_eV": -0.1, "segregation_energy_eV": -0.57}, "change_in_work_of_separation_eV_per_guest": {"r²SCAN": 1.37, "PBEsol": 1.54, "RPBE": 1.28}, "at_this_coverage": {"r²SCAN": {"J_m2": 0.14, "percent_of_the_clean_work": 5.3}}, "agreement": "The methods agree on the sign. In r²SCAN, PBEsol and RPBE it raises the work of this parting, which isn't the easiest. They span 0.26 eV, or 17% of the largest."}, "notes_on_the_results": {"doubts": ["So its faces are metastable, and the value of a guest that disturbs them is unsure by up to about 0.7 eV.", "The bare Si3N4 is rough and soft. "]}}, "structure": {"about": "The lowest form at the interface, relaxed in r²SCAN, in Å, from the guest outwards. The interface is normal to z.", "cell": [[13.522, 0.0, 0.0], [-6.761, 11.71, 0.0], [0.0, 0.0, 24.551]], "atoms": "P 0.00 0.00 0.00; Ru 1.39 -0.76 -1.84; Ru -1.36 -0.83 -1.84; Ru -0.05 1.59 -1.84; Ru 1.24 2.16 0.38; Ru -2.49 0.01 0.38; Ru 1.24 -2.16 0.38; Ru 2.78 0.08 0.32; Ru -1.32 -2.45 0.32; Ru -1.46 2.38 0.32; N 2.24 1.13 2.19; N -0.15 -2.51 2.19; N -2.11 1.38 2.19; N 0.00 0.00 3.53; Ru 2.68 1.55 -1.87; Ru -0.01 -3.10 -1.87; Ru -2.69 1.55 -1.86; Ru 0.00 0.00 -3.98; Si 1.73 0.21 3.58; Si -0.68 -1.60 3.58; Si -1.05 1.39 3.58; Si 2.84 -2.35 2.28; Si 0.61 3.63 2.28; Si -3.46 -1.28 2.28; Ru 2.70 -3.04 -1.83; Ru 1.27 3.86 -1.83; Ru -3.99 -0.82 -1.83; Ru 4.08 -0.75 -1.80; Ru -2.69 -3.16 -1.80; Ru -1.40 3.91 -1.81; N 2.41 -1.41 3.69; N 0.01 2.80 3.69; N -2.43 -1.39 3.68; Ru -0.02 -4.74 0.08; Ru 4.11 2.36 0.08; Ru -4.10 2.38 0.08; Si 3.37 2.48 2.25; Si 0.46 -4.16 2.25; Ru 4.17 -2.26 0.25; Si -3.84 1.68 2.25; Ru -0.13 4.75 0.25; Ru -4.05 -2.49 0.25; Ru 1.35 -2.33 -3.96; Ru 1.34 2.34 -3.96; Ru -2.70 0.00 -3.96; Ru 2.71 0.01 -3.98; Ru -1.35 -2.36 -3.97; Ru -1.37 2.35 -3.97; N 2.38 3.98 2.32; N 2.25 -4.05 2.32; N -4.64 0.07 2.32; Ru 2.61 4.51 0.19; Ru 2.60 -4.53 0.19; Ru -5.22 0.01 0.19; Ru 5.40 0.10 0.29; Ru -2.62 -4.73 0.29; Ru -2.79 4.64 0.29; N 2.26 1.04 5.06; N -0.24 -2.48 5.06; N -2.03 1.44 5.06; N 4.55 -2.52 2.28; N -0.10 5.21 2.28; N -4.46 -2.69 2.28; Ru 4.06 3.91 -1.89; Ru 1.36 -5.48 -1.89; Ru -5.43 1.56 -1.89; Ru 5.47 1.55 -1.88; Ru -1.40 -5.52 -1.89; Ru -4.08 3.96 -1.89; Ru 4.06 -2.32 -3.95; Ru -4.04 -2.35 -3.95; Ru -0.02 4.68 -3.95; Ru -0.01 -4.68 -3.96; Ru 4.06 2.34 -3.95; Ru -4.06 2.35 -3.96; N 4.30 2.48 3.71; N -0.01 -4.97 3.71; N -4.30 2.49 3.71; Ru 1.36 -0.79 -6.12; Ru -0.01 1.58 -6.12; Ru -1.37 -0.79 -6.12; Si 2.96 -2.28 5.10; Si 0.49 3.71 5.10; Si -3.46 -1.43 5.10; N 0.00 0.00 6.49; Ru 5.41 -3.11 -1.82; Si 3.28 2.48 5.10; Si 0.50 -4.08 5.10; Si -3.79 1.60 5.10; Ru 2.71 -4.67 -3.97; Ru 2.68 4.68 -3.97; Ru -5.40 -0.02 -3.97; Ru 5.42 -0.01 -3.97; Ru -2.72 -4.69 -3.97; Ru -2.71 4.70 -3.97; Si 1.75 0.19 6.50; Si -0.72 -1.62 6.50; Si -1.05 1.43 6.50; N 2.24 3.91 5.07; N 2.26 -3.90 5.07; Si 3.04 5.63 2.26; Si 3.35 -5.45 2.26; N -4.52 -0.01 5.07; Si -6.40 -0.18 2.26; Ru 2.71 1.56 -6.12; Ru -0.01 -3.13 -6.12; Ru -2.71 1.57 -6.12; N -4.41 4.86 2.18; Ru 4.05 -5.45 -1.82; Ru 6.77 -0.79 -1.82; Ru -6.74 2.28 0.27; N 2.48 -1.42 6.54; N -0.02 2.86 6.54; N -2.48 -1.45 6.54; Ru 5.44 -4.64 0.23; Si 5.66 -2.51 3.58; Ru -5.37 4.74 0.27; Ru 6.78 -2.40 0.23; N 4.72 -2.48 5.07; N -0.21 5.33 5.07; N -4.51 -2.85 5.07; Ru 2.71 -3.13 -6.11; Ru 1.35 3.91 -6.11; Ru 4.06 -0.79 -6.11; Ru -4.07 -0.78 -6.11; Ru -1.36 3.91 -6.12; Ru -2.72 -3.13 -6.11; Si -5.01 4.07 3.60; N -7.11 1.38 2.18; N 6.67 -1.07 3.66; N 4.35 -5.39 3.66; Ru -6.77 3.90 -1.80; Si 2.97 5.53 5.07; Si 3.30 -5.34 5.07; Si -6.28 -0.19 5.07; Ru 5.40 -4.68 -3.95; Ru 6.76 -2.34 -3.94; N 4.28 2.46 6.54; N -0.01 -4.94 6.54; N -4.27 2.48 6.54; Ru -6.76 2.36 -3.99; Ru -5.43 4.68 -3.99; Ru 0.00 0.00 -8.22; Ru 4.05 3.92 -6.12; Ru 1.36 -5.47 -6.12; Ru -5.42 1.55 -6.12; N 2.26 1.04 7.94; Ru 5.41 1.55 -6.13; N -0.24 -2.48 7.94; N -2.04 1.45 7.94; Ru -1.37 -5.47 -6.13; Ru -4.06 3.91 -6.14; N -4.50 4.94 5.05; N 6.76 -3.90 3.50; N -6.77 3.90 3.53; Si -7.50 2.30 3.60; Ru 1.40 2.36 -8.23; Ru 1.34 -2.40 -8.23; Ru -2.75 0.04 -8.23; Ru 2.71 0.02 -8.27; Ru -1.38 2.34 -8.27; Ru -1.34 -2.37 -8.27; Ru 5.39 -3.13 -6.11; N -7.00 1.42 5.05; Si 2.96 -2.28 7.98; Si 0.49 3.71 7.98; Si -3.47 -1.43 7.98; Ru 6.74 -5.47 -1.82; Ru 8.12 -3.13 -1.82; Si 3.29 2.47 7.98; Si 0.49 -4.09 7.98; Si -3.80 1.62 7.98; Si 6.10 -5.55 3.58; Si 5.71 -2.48 6.49; Ru 4.03 -5.47 -6.12; Ru 6.76 -0.76 -6.12; Si -5.01 4.09 6.49; N 2.25 3.90 7.99; N 2.25 -3.90 7.99; N -4.51 0.00 7.99; Ru 8.05 -4.67 0.23; N 0.00 0.00 9.40; N 6.74 -1.04 6.51; Ru -8.19 4.69 0.27; Ru 4.06 2.37 -8.20; Ru 0.02 -4.70 -8.20; Ru -4.08 2.33 -8.20; N 4.28 -5.35 6.51; Ru 4.03 -2.33 -8.25; Ru -4.04 -2.33 -8.25; Ru 0.00 4.66 -8.26; Si 1.75 0.19 9.38; Si -0.72 -1.62 9.38; Si -1.05 1.43 9.38; N 4.72 -2.45 7.94; N -0.24 5.32 7.94; N -4.49 -2.87 7.94; N 2.48 -1.42 9.43; N -0.02 2.86 9.43; N -2.47 -1.44 9.43; Ru 5.39 -0.01 -8.28; Ru -2.69 4.68 -8.28; Ru -2.72 -4.67 -8.28; Ru 2.70 -4.71 -8.30; Ru 2.73 4.70 -8.30; Ru -5.44 0.02 -8.30; Si 8.51 -3.65 3.58; Ru -6.77 3.90 -6.13; Si -7.78 5.34 3.60; Si 2.96 5.52 7.94; Si 3.29 -5.33 7.95; Si -6.27 -0.19 7.94; N -6.76 3.90 6.48; N 6.76 -3.90 6.49; Si -7.48 2.29 6.49; Ru 8.11 -4.69 -3.95; Ru -8.10 4.67 -3.99; Ru 1.32 -0.86 -10.22; Ru 0.07 1.58 -10.22; Ru -1.41 -0.72 -10.22; N -4.50 4.94 7.92; Si 6.05 -5.52 6.49; N -8.77 5.46 2.18; Ru 8.11 -3.11 -6.11; Ru 6.77 -5.48 -6.11; N 4.28 2.47 9.43; N -0.01 -4.95 9.43; N -4.29 2.48 9.43; N -7.00 1.42 7.92; Ru 6.74 -2.32 -8.18; Ru 2.70 1.55 -10.40; Ru -0.02 -3.11 -10.40; Ru -2.69 1.57 -10.40; Ru 5.40 -4.71 -8.18; Ru -5.37 4.70 -8.28; Ru -6.77 2.30 -8.28; N 2.27 1.09 10.78; N -0.19 -2.51 10.78; N -2.09 1.42 10.78; Ru 9.45 -5.47 -1.82; Ru 2.69 -3.14 -10.31; Ru 1.37 3.90 -10.31; Ru -4.07 -0.76 -10.31; Ru 3.96 -0.84 -10.38; Ru -1.26 3.85 -10.38; Ru -2.71 -3.02 -10.38; N 9.25 -5.25 3.66; Si 5.72 -2.47 9.36; Si 8.51 -3.71 6.49; Si -5.01 4.09 9.35; N -8.80 5.34 5.05; Si -7.81 5.33 6.49; Si 2.96 -2.26 10.91; Si 0.47 3.70 10.91; Si -3.44 -1.44 10.91; N 4.27 -5.33 9.38; N 6.76 -1.04 9.38; Si 3.31 2.49 10.90; Si 0.50 -4.11 10.90; Si -3.82 1.62 10.90; Ru 5.33 1.50 -10.34; Ru -1.37 -5.37 -10.34; Ru -3.97 3.87 -10.34; Ru 4.06 3.87 -10.42; Ru 1.32 -5.45 -10.42; Ru -5.38 1.58 -10.42; N 2.23 3.88 10.97; N 2.24 -3.88 10.97; N -4.48 0.00 10.97; Ru 5.36 -3.12 -10.20; N 4.70 -2.47 10.78; N -0.21 5.31 10.78; N -4.50 -2.84 10.78; N 0.00 0.00 12.17; Si -7.48 2.29 9.35; N -6.76 3.90 9.37; N 6.76 -3.90 9.40; Si 1.82 0.30 12.24; Si -1.17 1.43 12.24; Si -0.66 -1.73 12.24; Ru 6.75 -0.80 -10.36; Ru 4.07 -5.47 -10.36; Si 6.03 -5.52 9.36; Ru 8.14 -4.67 -8.18; N 9.25 -5.32 6.51; Si 2.94 5.50 10.84; Si 3.29 -5.30 10.84; Si -6.24 -0.20 10.84; Ru -8.15 4.71 -8.28; Ru 9.48 -5.48 -6.12; N 2.63 -1.27 -12.22; N -0.22 2.91 -12.22; N -2.42 -1.64 -12.22; N -4.51 4.99 10.76; N -6.95 1.41 10.76; Ru -6.76 3.90 -10.25; N -8.80 5.35 7.92; Si 8.52 -3.72 9.36; N 4.35 2.52 -12.21; N 0.00 -5.03 -12.21; N -4.37 2.51 -12.21; Si -7.80 5.33 9.35; Ru 8.14 -3.08 -10.20; Ru 6.78 -5.51 -10.20; Si 5.71 -2.44 12.17; Si -5.02 4.18 12.19; N 6.72 -1.07 12.16; N 4.32 -5.35 12.16; N 9.24 -5.34 9.38; N -6.76 3.90 12.14; Si -7.40 2.25 12.19; N 6.76 -3.90 12.17; Si 6.01 -5.54 12.17; N -8.83 5.31 10.76; Ru 9.45 -5.45 -10.36; Si 8.55 -3.73 12.17; Si -7.87 5.28 12.19; N 9.23 -5.29 12.16"}, "run_times": ["relaxations with the learned potential PET-MAD, which propose the guest's sites, 3 runs (96 to 318 atoms): 162 to 1,782 s each on 16 vCPUs (AMD EPYC).", "r²SCAN relaxation, 3 runs (96 to 97 atoms): 80 to 297 s each on 8 vCPUs (AMD EPYC, Intel Xeon).", "r²SCAN single point, with a search for lower electronic states, in the DFT code, 2 runs (96 atoms): 664 to 956 s each on 8 vCPUs (AMD EPYC).", "PBEsol stresses of the perfect crystal, for its lattice, in the DFT code (2 atoms): 13 s on 16 vCPUs (AMD EPYC).", "PBEsol single point, with a search for lower electronic states, in the DFT code, 2 runs (96 atoms): 578 to 718 s each on 8 vCPUs (AMD EPYC).", "RPBE stresses of the perfect crystal, for its lattice, in the DFT code (2 atoms): 13 s on 16 vCPUs (AMD EPYC).", "RPBE single point, with a search for lower electronic states, in the DFT code, 2 runs (96 atoms): 581 to 588 s each on 8 vCPUs (AMD EPYC).", "r²SCAN relaxation, 9 runs (318 to 319 atoms): 439 to 904 s each on 16 vCPUs (AMD EPYC, Intel Xeon).", "r²SCAN relaxation, 9 runs (318 to 319 atoms): 22 to 56 s each on one H200.", "r²SCAN single point, with a search for lower electronic states, in the DFT code, 12 runs (318 to 319 atoms): 98 to 226 s each on one H200.", "PBEsol single point, with a search for lower electronic states, in the DFT code, 5 runs (318 to 319 atoms): 62 to 91 s each on one H200.", "RPBE single point, with a search for lower electronic states, in the DFT code, 5 runs (318 to 319 atoms): 60 to 84 s each on one H200.", "r²SCAN relaxation (319 atoms): 1,584 s on 32 vCPUs (Intel Xeon).", "r²SCAN single point, with a search for lower electronic states, in the DFT code (319 atoms): 2,352 s on 32 vCPUs (Intel Xeon).", "PBEsol single point, with a search for lower electronic states, in the DFT code (319 atoms): 1,729 s on 32 vCPUs (Intel Xeon).", "RPBE single point, with a search for lower electronic states, in the DFT code (319 atoms): 1,472 s on 32 vCPUs (Intel Xeon)."]}